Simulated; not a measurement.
{"formula": "LiZrNiGa", "space_group": "F-43m", "property": "lattice thermal conductivity", "of": {"temperature_K": 300}, "method": {"name": "the phonons' Boltzmann equation with three-phonon, four-phonon and isotope scattering, and wave-like tunnelling between branches, on forces from r²SCAN", "program": "The DFT code, phono3py 4.13 and FourPhonon 1.3, with our own scripts for the force constants", "known_error": "In our test of r²SCAN near 300 K on 44 crystals that are bonded in three dimensions, it lay typically 13% above single crystals' measured values and 50% above polycrystals', and one in ten was off by a factor of 2."}, "notes": ["The conductivity is a mean over directions, for the perfect lattice as it is at 0 K, whether or not that survives to this temperature.", "The force constants were fitted to the forces in 84 randomly displaced supercells, with Born charges found by perturbation theory with r²SCAN.", "The strongest bonds set the cubic forces' share, which says little of a loosely held atom.", "The carriers' medians are weighted by the heat that each mode carries, and that of the free path needn't be the product of the other two. These medians follow whichever modes still carry the heat, so more scattering can raise them.", "Branches are counted from the lowest at each wavevector.", "The phonons' mesh has 3,375 wavevectors, and a listed mode's share of the heat is that of all its equivalent wavevectors together. The modes nearest Γ also stand for the longer waves that the mesh misses, so their shares, and those of the lowest frequencies, depend on the mesh. The four-phonon rates are sampled at random, so the lifetime and share of a mode that is scattered mostly that way can be far off.", "Tunnelling between branches is in the conductivity, and is left out of the shares of the heat and of the medians.", "The grains' walls are taken to scatter every phonon.", "The crystal is taken as perfectly ordered, and any mixing of its elements on one kind of site, as in a solid solution, would usually lower the conductivity, and greatly if their masses differ widely.", "Wavevectors q are in the reciprocal axes of the conventional cell.", "The remaining notes are on the crystal's structure and ground state.", "In an intermetallic compound, boride, carbide or silicide of a transition metal, the gap in r²SCAN can be too wide as well as too narrow."], "structure": {"cell": {"a": 6.077}, "sites": [["Li", "4a", 0, 0, 0], ["Zr", "4c", 0.25, 0.25, 0.25], ["Ni", "4b", 0.5, 0.5, 0.5], ["Ga", "4d", 0.75, 0.75, 0.75]], "relaxed_in": "r²SCAN", "starting_structure": "a calculated one from the Alexandria database"}, "values": {"conductivity_W_per_m_K": 21, "isotopically_pure_conductivity_W_per_m_K": 26, "conductivity_in_100_nm_grains_W_per_m_K": 14, "frequency_below_which_heat_is_carried_in_100_nm_grains_cm-1": {"50%": 121, "90%": 177}, "percent_of_heat_by_the_lowest_three_branches_in_100_nm_grains": 71, "lattice_thermal_diffusivity_mm2_per_s": 8.1, "isochoric_heat_capacity_MJ_per_m3_K": 2.61, "heat_carriers": {"median_free_path_nm": 37, "median_speed_km_per_s": 2.6, "median_lifetime_ps": 17, "percent_of_heat_capacity_that_carries_half_the_heat": 4.9}, "frequency_below_which_heat_is_carried_cm-1": {"50%": 118, "90%": 171}, "percent_of_heat_by_frequency_cm-1": {"0 to 40": 8, "40 to 60": 6, "60 to 80": 8, "80 to 100": 12, "100 to 120": 21, "120 to 140": 15, "140 to 160": 12, "160 to 180": 12, "180 to 200": 2, "over 200": 4}, "percent_of_heat_by_branch": {"1": 23, "2": 21, "3": 34, "4": 9, "5": 6, "6": 4, "7 to 12": 4}, "modes_that_carry_the_most_heat": [{"branch": 3, "at": "q = (1/15, 1/15, 1/15)", "equivalent_wavevectors": 8, "frequency_cm-1": 39, "speed_km_per_s": 6.0, "lifetime_ps": 67, "percent_of_heat": 3.6}, {"branch": 3, "at": "q = (1/3, 1/5, 1/15)", "equivalent_wavevectors": 48, "frequency_cm-1": 118, "speed_km_per_s": 4.5, "lifetime_ps": 26, "percent_of_heat": 2.9}, {"branch": 3, "at": "q = (4/15, 2/15, 2/15)", "equivalent_wavevectors": 24, "frequency_cm-1": 101, "speed_km_per_s": 5.0, "lifetime_ps": 24, "percent_of_heat": 1.7}, {"branch": 3, "at": "q = (2/15, 0, 0)", "equivalent_wavevectors": 6, "frequency_cm-1": 40, "speed_km_per_s": 5.4, "lifetime_ps": 55, "percent_of_heat": 1.6}, {"branch": 3, "at": "q = (1/5, 1/5, 1/15)", "equivalent_wavevectors": 24, "frequency_cm-1": 92, "speed_km_per_s": 5.2, "lifetime_ps": 20, "percent_of_heat": 1.6}, {"branch": 3, "at": "q = (1/5, 1/15, 1/15)", "equivalent_wavevectors": 24, "frequency_cm-1": 69, "speed_km_per_s": 5.5, "lifetime_ps": 14, "percent_of_heat": 1.4}, {"branch": 3, "at": "q = (4/15, 4/15, 2/15)", "equivalent_wavevectors": 24, "frequency_cm-1": 121, "speed_km_per_s": 4.4, "lifetime_ps": 25, "percent_of_heat": 1.4}, {"branch": 3, "at": "q = (4/15, 2/15, 0)", "equivalent_wavevectors": 24, "frequency_cm-1": 91, "speed_km_per_s": 5.1, "lifetime_ps": 17, "percent_of_heat": 1.3}], "heat_capacity_weighted_anharmonic_linewidth_percent_of_frequency": 0.25, "cubic_forces_at_classical_thermal_displacements_percent_of_harmonic": 12, "four_phonon_percent_of_heat_carrying_phonons_scattering": 17, "tunnelling_percent_of_conductivity": 1}, "ground_state": {"method": "r²SCAN", "program": "dft", "energy_above_hull_meV_per_atom": 0, "magnetic_order": "none"}, "notes_on_the_results": {"notes": ["The conductivity would be 25% higher without four-phonon scattering, and 2% lower in the relaxation-time approximation.", "Our own correction for the longest sound waves, which phono3py's mesh samples poorly, gives 4% of the conductivity.", "By the fitted force constants, the lowest optical mode at Γ is 184 cm⁻¹, with 60% of its kinetic energy on Ga and 34% on Ni; and the lowest mode of the waves that double the cell, at L, is 127 cm⁻¹, moving the atoms mostly across the wavevector, with 52% of its kinetic energy on Zr and 45% on Ni. A mode can be low because its atoms are heavy, so these shares needn't show which atom is held most loosely.", "A separate calculation of its harmonic spectrum, by frozen waves, found no imaginary mode at its own wavevectors."]}, "run_times": {"this_property": ["Drawing of randomly displaced supercells: 1 s on 4 vCPUs (Intel Xeon).", "r²SCAN single point, 84 runs: from 9 s (16 atoms, 24 k-points) to 44 s (32 atoms, 18 k-points) on 4 vCPUs (Intel Xeon), summing to 31 min.", "r²SCAN single point, 4 runs (32 atoms): from 18 s (24 k-points) to 25 s (36 k-points) on 16 vCPUs (Intel Xeon), summing to 86 s.", "r²SCAN DFPT permittivity and Born charges with their ground state (4 atoms, 7×7×7 k-mesh, further k-points of its own for the field's response): 17 s on 4 vCPUs (Intel Xeon).", "phono3py and FourPhonon, phonon Boltzmann transport with three-phonon scattering and randomly sampled four-phonon processes, after a fit of force constants to given forces (4 atoms, 3,375 three-phonon q-points): 91 s on 16 vCPUs (AMD EPYC).", "Together these used 2.8 vCPU-hours."]}}